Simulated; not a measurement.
{"material": "NaTaO₃/KTaO₃ on SrTiO₃(001)", "family": "junctions of perovskite oxides", "design": {"substrate": "SrTiO3", "face": "001", "first": "NaTaO3", "second": "KTaO3"}, "junction": "NaTaO₃/KTaO₃ on SrTiO₃(001)", "structure": "perovskite", "substrate": "SrTiO₃", "face": "(001)", "method": {"program": "dft", "version": "0.2.0 for most permittivities and relaxations of superlattices", "settings": "PAW at 520 eV. Each layer is relaxed in r²SCAN as a strained bulk crystal. Its band edges are those of a dielectric-dependent hybrid, which is PBE0 with its share of exact exchange set once to the inverse of the layer's electronic permittivity in r²SCAN. r²SCAN adds the shifts from a finer k-mesh and from spin–orbit coupling. The potentials at the atoms of an r²SCAN superlattice line up the two layers, whose middles are held while the interfaces relax, and the barriers are the mean of its two interfaces'."}, "check_against_measurements": {"summary": "The barrier for holes was compared with five measured junctions (Schafranek et al., 2011; Treske et al., 2015; Baniecki et al., 2017; Kim et al., 2019; Hoffmann et al., 2026), which are too few for a verdict. Two of the five are photoemission values that their authors think 0.3 and 0.4 eV too small, and two more junctions were left out since laboratories disagree. Its mean error was 0.58 eV in a value, more than the measured values' mean size of 0.34 eV, and 0.43 eV in a change between two junctions, which beats predicting no change (0.73 eV) only through one of the five. Two barriers calculated as 1.1 eV were measured as 0.16 and 0.30 eV, and one calculated as −0.54 eV as 0.15 eV. HSE06, which hadn't been chosen beforehand, did better on the same five, with 0.37 eV in a value and 0.16 eV in a change. The barrier for electrons did worse than predicting no change, with a mean error of 1.2 eV on six junctions, whose values were derived from valence offsets and gaps, or from tunnelling fits that their authors call underestimates (Kim et al., 2017 and 2019; Cho et al., 2021). Alloys and the gaps are unchecked.", "properties": {"barrier for holes": {"bar": "missed, with too few cases, an error in a change of 0.43 eV, against a bar of 0.35 and 0.73 for predicting no change, and an error in a value of 0.58 eV, against a bar of 0.17", "least_change_taken_as_resolved": "0.75 eV"}}, "failed": {"barrier for electrons": "an error in a change of 0.83 eV, against a bar of 0.13 and 0.27 for predicting no change"}}, "warnings": "An alloy is one small ordered cell, the interfaces are undoped, and the atoms don't vibrate. Whether a layer could be grown, or would relax its strain, separate or take another structure, is untested. Each bulk layer keeps a centre of inversion, so a ferroelectric is calculated unpolarised. The superlattice's free planes can polarise. In five junctions with a titanate, barring their moves in the plane changed the r²SCAN line-up by up to 0.05 eV. Relaxed in the DFT code's r²SCAN, eleven alloys' lattice constants lay from 0.1% below to 0.8% above the interpolated ones, so an alloy's strains can be out by that much. Two B cations in equal amounts are in rock-salt order, whose gap may be far from a random alloy's. The layers share an AO plane at one interface and a BO₂ plane at the other, and the barriers are the mean of the two. Those planes leave no charge even where the cations' valences differ, so any electron gas is left out.", "definitions": "The barrier for electrons is the second layer's conduction edge less the first's, and that for holes is the first's valence edge less the second's. Of the four methods, the last is the result, and the only one that the check against measurements speaks of. The substrate only sets the lattice in the plane. Strain is positive under tension, against a lattice that in an alloy is interpolated linearly between calculated ones.", "barriers_from_the_first_layer_into_the_second_eV": {"r²SCAN": {"electrons": -0.394, "holes": -0.091}, "HSE06": {"electrons": -0.425, "holes": -0.083}, "dielectric-dependent hybrid": {"electrons": -0.44, "holes": -0.114}, "that hybrid with spin–orbit coupling": {"electrons": -0.478, "holes": -0.12}}, "calculated_alignment": "straddling (type I)", "layers": [{"material": "NaTaO₃", "is_an_ordered_model_of_an_alloy": false, "strains_along_the_cell_vectors_in_the_plane_percent": [0.62, 0.62], "principal_strains_in_the_plane_percent": [0.62, 0.62], "strain_along_the_growth_percent": -0.06, "mean_bonds_A": {"Ta–O": 1.984}, "mean_B_O_B_angles_degrees": {"in the plane": 158.7, "across the plane": 157.6}, "electronic_permittivity_r2scan": 4.75, "share_of_exact_exchange": 0.211, "orbitals_of_the_edges_r2scan": {"valence": {"O 2p": 0.993}, "conduction": {"O 2p": 0.014, "Ta 5d": 0.986}}, "gap_eV": {"r²SCAN": 3.165, "HSE06": 4.148, "dielectric-dependent hybrid": 4.553, "that hybrid with spin–orbit coupling": 4.452}, "structure_before_relaxing_A": {"symbols": ["O", "O", "O", "O", "O", "O", "O", "O", "O", "O", "O", "O", "Ta", "Ta", "Ta", "Ta", "Na", "Na", "Na", "Na"], "cell": [[5.524, 0.0, 0.0], [0.0, 5.524, 0.0], [0.0, 0.0, 7.736289]], "positions": [[1.2429, 1.5191, -0.193383], [4.0049, 1.2429, 0.193383], [1.5191, 4.2811, -0.193383], [4.2811, 4.0049, 0.193383], [0.276234, 0.0, 1.934072], [2.485766, 2.762, 1.934072], [1.2429, 1.5191, 4.061527], [4.0049, 1.2429, 3.674761], [1.5191, 4.2811, 4.061527], [4.2811, 4.0049, 3.674761], [-0.276234, 0.0, 5.802216], [3.038234, 2.762, 5.802216], [0.0, 0.0, 0.0], [2.762, 2.762, 0.0], [0.0, 0.0, 3.868144], [2.762, 2.762, 3.868144], [2.762, 0.0, 1.934072], [0.0, 2.762, 1.934072], [2.762, 0.0, 5.802216], [0.0, 2.762, 5.802216]]}, "structure_after_relaxing_A": {"symbols": ["O", "O", "O", "O", "O", "O", "O", "O", "O", "O", "O", "O", "Ta", "Ta", "Ta", "Ta", "Na", "Na", "Na", "Na"], "cell": [[5.524, 0.0, 0.0], [0.0, 5.524, 0.0], [0.0, 0.0, 7.760217]], "positions": [[1.204579, 1.555827, 7.489258], [3.966579, 1.206173, 0.270959], [1.557421, 4.317827, 7.489258], [4.319421, 3.968173, 0.270959], [0.378922, 0.065236, 1.940054], [2.383078, 2.827236, 1.940054], [1.204579, 1.555827, 4.151068], [3.966579, 1.206173, 3.609149], [1.557421, 4.317827, 4.151068], [4.319421, 3.968173, 3.609149], [5.145078, -0.065236, 5.820163], [3.140922, 2.696764, 5.820163], [0.0, 0.0, 0.0], [2.762, 2.762, 0.0], [0.0, 0.0, 3.880108], [2.762, 2.762, 3.880108], [2.784828, -0.115817, 1.940054], [-0.022828, 2.646183, 1.940054], [2.739172, 0.115817, 5.820163], [0.022828, 2.877817, 5.820163]]}}, {"material": "KTaO₃", "is_an_ordered_model_of_an_alloy": false, "strains_along_the_cell_vectors_in_the_plane_percent": [-2.11, -2.11], "principal_strains_in_the_plane_percent": [-2.11, -2.11], "strain_along_the_growth_percent": 0.8, "mean_bonds_A": {"Ta–O": 1.972}, "mean_B_O_B_angles_degrees": {"in the plane": 179.8, "across the plane": 180.0}, "electronic_permittivity_r2scan": 4.86, "share_of_exact_exchange": 0.206, "orbitals_of_the_edges_r2scan": {"valence": {"O 2p": 0.999}, "conduction": {"Ta 5d": 1.0}}, "gap_eV": {"r²SCAN": 2.68, "HSE06": 3.64, "dielectric-dependent hybrid": 3.999, "that hybrid with spin–orbit coupling": 3.854}, "structure_before_relaxing_A": {"symbols": ["O", "O", "O", "O", "O", "O", "O", "O", "O", "O", "O", "O", "Ta", "Ta", "Ta", "Ta", "K", "K", "K", "K"], "cell": [[5.524, 0.0, 0.0], [0.0, 5.524, 0.0], [0.0, 0.0, 8.082705]], "positions": [[1.2429, 1.5191, -0.202078], [4.0049, 1.2429, 0.202078], [1.5191, 4.2811, -0.202078], [4.2811, 4.0049, 0.202078], [0.276186, 0.0, 2.020676], [2.485814, 2.762, 2.020676], [1.2429, 1.5191, 4.24343], [4.0049, 1.2429, 3.839274], [1.5191, 4.2811, 4.24343], [4.2811, 4.0049, 3.839274], [-0.276186, 0.0, 6.062029], [3.038186, 2.762, 6.062029], [0.0, 0.0, 0.0], [2.762, 2.762, 0.0], [0.0, 0.0, 4.041352], [2.762, 2.762, 4.041352], [2.762, 0.0, 2.020676], [0.0, 2.762, 2.020676], [2.762, 0.0, 6.062029], [0.0, 2.762, 6.062029]]}, "structure_after_relaxing_A": {"symbols": ["O", "O", "O", "O", "O", "O", "O", "O", "O", "O", "O", "O", "Ta", "Ta", "Ta", "Ta", "K", "K", "K", "K"], "cell": [[5.524, 0.0, 0.0], [0.0, 5.524, 0.0], [0.0, 0.0, 8.043456]], "positions": [[1.378832, 1.383162, 8.042561], [4.140832, 1.378838, 0.000896], [1.383168, 4.145162, 8.042561], [4.145168, 4.140838, 0.000896], [0.00083, 0.000186, 2.010864], [2.76117, 2.762186, 2.010864], [1.378832, 1.383162, 4.022624], [4.140832, 1.378838, 4.020832], [1.383168, 4.145162, 4.022624], [4.145168, 4.140838, 4.020832], [5.52317, -0.000186, 6.032592], [2.76283, 2.761814, 6.032592], [0.0, 0.0, -0.0], [2.762, 2.762, -0.0], [0.0, 0.0, 4.021728], [2.762, 2.762, 4.021728], [2.761977, -3e-06, 2.010864], [2.3e-05, 2.761997, 2.010864], [2.762023, 3e-06, 6.032592], [-2.3e-05, 2.762003, 6.032592]]}}], "superlattice": {"thicknesses_A": {"KTaO₃": 22.1, "NaTaO₃": 25.2}, "atoms_held": [1, 3, 6, 8, 11, 14, 17, 20, 23, 26, 29, 31, 34, 36, 39, 42, 45, 48, 51, 53, 56, 59, 63, 66, 70, 73, 76, 79, 82, 85, 89, 92, 95, 98, 102, 105, 108, 111, 115, 118], "structure_before_relaxing_A": {"symbols": ["O", "O", "O", "O", "O", "O", "O", "O", "O", "O", "O", "O", "O", "O", "O", "O", "O", "O", "O", "O", "O", "O", "O", "O", "O", "O", "O", "O", "O", "O", "O", "O", "O", "Ta", "Ta", "Ta", "Ta", "Ta", "Ta", "Ta", "Ta", "Ta", "Ta", "Ta", "K", "K", "K", "K", "K", "K", "K", "K", "K", "K", "K", "O", "O", "O", "O", "O", "O", "O", "O", "O", "O", "O", "O", "O", "O", "O", "O", "O", "O", "O", "O", "O", "O", "O", "O", "O", "O", "O", "O", "O", "O", "O", "O", "O", "O", "O", "O", "O", "O", "O", "Ta", "Ta", "Ta", "Ta", "Ta", "Ta", "Ta", "Ta", "Ta", "Ta", "Ta", "Ta", "Ta", "Na", "Na", "Na", "Na", "Na", "Na", "Na", "Na", "Na", "Na", "Na", "Na", "Na"], "cell": [[5.524, 0.0, 0.0], [0.0, 5.524, 0.0], [0.0, 0.0, 47.340209]], "positions": [[1.378832, 1.383162, 47.339314], [1.378832, 1.383162, 8.042561], [1.378832, 1.383162, 16.086017], [4.140832, 1.378838, 8.044352], [4.140832, 1.378838, 16.087808], [1.383168, 4.145162, 47.339314], [1.383168, 4.145162, 8.042561], [1.383168, 4.145162, 16.086017], [4.145168, 4.140838, 8.044352], [4.145168, 4.140838, 16.087808], [0.00083, 0.000186, 2.010864], [0.00083, 0.000186, 10.05432], [0.00083, 0.000186, 18.097776], [2.76117, 2.762186, 2.010864], [2.76117, 2.762186, 10.05432], [2.76117, 2.762186, 18.097776], [1.378832, 1.383162, 4.022624], [1.378832, 1.383162, 12.06608], [1.378832, 1.383162, 20.109536], [4.140832, 1.378838, 4.020832], [4.140832, 1.378838, 12.064288], [4.140832, 1.378838, 20.107744], [1.383168, 4.145162, 4.022624], [1.383168, 4.145162, 12.06608], [1.383168, 4.145162, 20.109536], [4.145168, 4.140838, 4.020832], [4.145168, 4.140838, 12.064288], [4.145168, 4.140838, 20.107744], [5.52317, 5.523814, 6.032592], [5.52317, 5.523814, 14.076048], [2.76283, 2.761814, 6.032592], [2.76283, 2.761814, 14.076048], [2.76283, 2.761814, 22.119504], [0.0, 0.0, -0.0], [0.0, 0.0, 8.043456], [0.0, 0.0, 16.086912], [2.762, 2.762, 8.043456], [2.762, 2.762, 16.086912], [0.0, 0.0, 4.021728], [0.0, 0.0, 12.065184], [0.0, 0.0, 20.10864], [2.762, 2.762, 4.021728], [2.762, 2.762, 12.065184], [2.762, 2.762, 20.10864], [2.761977, 5.523997, 2.010864], [2.761977, 5.523997, 10.05432], [2.761977, 5.523997, 18.097776], [2.3e-05, 2.761997, 2.010864], [2.3e-05, 2.761997, 10.05432], [2.3e-05, 2.761997, 18.097776], [2.762023, 3e-06, 6.032592], [2.762023, 3e-06, 14.076048], [5.523977, 2.762003, 6.032592], [5.523977, 2.762003, 14.076048], [5.523977, 2.762003, 22.119504], [1.204579, 1.555827, 23.788599], [1.204579, 1.555827, 31.548816], [1.204579, 1.555827, 39.309033], [3.966579, 1.206173, 24.330517], [3.966579, 1.206173, 32.090734], [3.966579, 1.206173, 39.850951], [3.966579, 1.206173, 0.270959], [1.557421, 4.317827, 23.788599], [1.557421, 4.317827, 31.548816], [1.557421, 4.317827, 39.309033], [4.319421, 3.968173, 24.330517], [4.319421, 3.968173, 32.090734], [4.319421, 3.968173, 39.850951], [4.319421, 3.968173, 0.270959], [0.378922, 0.065236, 25.999612], [0.378922, 0.065236, 33.759829], [0.378922, 0.065236, 41.520046], [2.383078, 2.827236, 25.999612], [2.383078, 2.827236, 33.759829], [2.383078, 2.827236, 41.520046], [1.204579, 1.555827, 28.210626], [1.204579, 1.555827, 35.970843], [1.204579, 1.555827, 43.73106], [3.966579, 1.206173, 27.668707], [3.966579, 1.206173, 35.428924], [3.966579, 1.206173, 43.189141], [1.557421, 4.317827, 28.210626], [1.557421, 4.317827, 35.970843], [1.557421, 4.317827, 43.73106], [4.319421, 3.968173, 27.668707], [4.319421, 3.968173, 35.428924], [4.319421, 3.968173, 43.189141], [5.145078, 5.458764, 22.119504], [5.145078, 5.458764, 29.879721], [5.145078, 5.458764, 37.639938], [5.145078, 5.458764, 45.400155], [3.140922, 2.696764, 29.879721], [3.140922, 2.696764, 37.639938], [3.140922, 2.696764, 45.400155], [0.0, 0.0, 24.059558], [0.0, 0.0, 31.819775], [0.0, 0.0, 39.579992], [2.762, 2.762, 24.059558], [2.762, 2.762, 31.819775], [2.762, 2.762, 39.579992], [2.762, 2.762, 0.0], [0.0, 0.0, 27.939666], [0.0, 0.0, 35.699883], [0.0, 0.0, 43.4601], [2.762, 2.762, 27.939666], [2.762, 2.762, 35.699883], [2.762, 2.762, 43.4601], [2.784828, 5.408183, 25.999612], [2.784828, 5.408183, 33.759829], [2.784828, 5.408183, 41.520046], [5.501172, 2.646183, 25.999612], [5.501172, 2.646183, 33.759829], [5.501172, 2.646183, 41.520046], [2.739172, 0.115817, 22.119504], [2.739172, 0.115817, 29.879721], [2.739172, 0.115817, 37.639938], [2.739172, 0.115817, 45.400155], [0.022828, 2.877817, 29.879721], [0.022828, 2.877817, 37.639938], [0.022828, 2.877817, 45.400155]]}, "structure_after_relaxing_A": {"symbols": ["O", "O", "O", "O", "O", "O", "O", "O", "O", "O", "O", "O", "O", "O", "O", "O", "O", "O", "O", "O", "O", "O", "O", "O", "O", "O", "O", "O", "O", "O", "O", "O", "O", "Ta", "Ta", "Ta", "Ta", "Ta", "Ta", "Ta", "Ta", "Ta", "Ta", "Ta", "K", "K", "K", "K", "K", "K", "K", "K", "K", "K", "K", "O", "O", "O", "O", "O", "O", "O", "O", "O", "O", "O", "O", "O", "O", "O", "O", "O", "O", "O", "O", "O", "O", "O", "O", "O", "O", "O", "O", "O", "O", "O", "O", "O", "O", "O", "O", "O", "O", "O", "Ta", "Ta", "Ta", "Ta", "Ta", "Ta", "Ta", "Ta", "Ta", "Ta", "Ta", "Ta", "Ta", "Na", "Na", "Na", "Na", "Na", "Na", "Na", "Na", "Na", "Na", "Na", "Na", "Na"], "cell": [[5.524, 0.0, 0.0], [0.0, 5.524, 0.0], [0.0, 0.0, 47.340209]], "positions": [[1.269907, 1.490614, 47.204015], [1.378832, 1.383162, 8.042561], [1.379293, 1.381695, 16.07303], [4.140832, 1.378838, 8.044352], [4.142004, 1.381268, 16.096414], [1.492871, 4.252928, 47.203258], [1.383168, 4.145162, 8.042561], [1.380148, 4.143472, 16.067414], [4.145168, 4.140838, 8.044352], [4.142038, 4.143107, 16.092219], [0.072685, -0.002298, 2.023606], [0.00083, 0.000186, 10.05432], [0.033585, -0.00879, 18.087458], [2.68951, 2.760197, 2.023474], [2.76117, 2.762186, 10.05432], [2.721867, 2.768333, 18.087184], [1.386848, 1.370436, 4.058535], [1.378832, 1.383162, 12.06608], [1.407172, 1.355501, 20.157307], [4.147801, 1.381037, 4.005433], [4.140832, 1.378838, 12.064288], [4.158107, 1.394385, 20.024268], [1.37509, 4.132328, 4.058734], [1.383168, 4.145162, 12.06608], [1.388307, 4.149496, 20.174244], [4.138135, 4.143148, 4.005568], [4.145168, 4.140838, 12.064288], [4.1356, 4.152186, 20.059237], [5.511581, 5.521865, 6.038053], [5.52317, 5.523814, 14.076048], [2.774478, 2.75984, 6.038022], [2.76283, 2.761814, 14.076048], [2.87787, 2.70802, 22.078276], [-0.014549, 0.014257, 0.013327], [0.0, 0.0, 8.043456], [0.002262, -6e-06, 16.080462], [2.762, 2.762, 8.043456], [2.759218, 2.763026, 16.081268], [0.004508, -0.00596, 4.029746], [0.0, 0.0, 12.065184], [-0.008451, 0.009936, 20.092593], [2.75783, 2.756082, 4.029632], [2.762, 2.762, 12.065184], [2.767366, 2.768659, 20.094142], [2.763698, 5.511421, 2.034725], [2.761977, 5.523997, 10.05432], [2.762669, 5.526615, 18.089147], [-0.001634, 2.749287, 2.03484], [2.3e-05, 2.761997, 10.05432], [-0.001088, 2.765383, 18.085965], [2.762897, -0.002821, 6.038366], [2.762023, 3e-06, 14.076048], [5.523166, 2.759129, 6.038383], [5.523977, 2.762003, 14.076048], [5.534076, 2.781427, 22.05884], [1.229771, 1.558584, 23.983051], [1.204579, 1.555827, 31.548816], [1.200465, 1.560917, 39.310097], [3.996992, 1.22645, 24.236521], [3.966579, 1.206173, 32.090734], [3.957491, 1.19893, 39.843907], [4.027397, 1.263575, 0.115213], [1.61202, 4.363351, 23.842136], [1.557421, 4.317827, 31.548816], [1.561278, 4.322693, 39.309418], [4.342712, 3.972786, 24.245993], [4.319421, 3.968173, 32.090734], [4.328269, 3.961039, 39.843869], [4.259388, 4.025296, 0.114453], [0.322583, 0.007425, 26.009793], [0.378922, 0.065236, 33.759829], [0.362559, 0.072677, 41.513292], [2.458122, 2.873198, 26.007372], [2.383078, 2.827236, 33.759829], [2.399833, 2.835839, 41.513434], [1.19891, 1.565923, 28.178026], [1.204579, 1.555827, 35.970843], [1.165132, 1.606811, 43.685229], [3.951893, 1.184245, 27.676526], [3.966579, 1.206173, 35.428924], [3.944897, 1.195965, 43.223655], [1.57597, 4.3279, 28.219133], [1.557421, 4.317827, 35.970843], [1.597257, 4.368671, 43.686218], [4.354148, 3.937733, 27.72177], [4.319421, 3.968173, 35.428924], [4.341682, 3.957939, 43.224471], [5.353332, 5.543701, 22.08115], [5.148048, 5.468897, 29.886016], [5.145078, 5.458764, 37.639938], [5.250514, 5.482304, 45.400761], [3.138875, 2.680666, 29.886523], [3.140922, 2.696764, 37.639938], [3.03598, 2.718967, 45.40078], [0.033034, -0.020506, 24.05949], [0.0, 0.0, 31.819775], [-0.003058, 0.008892, 39.574726], [2.762496, 2.751847, 24.064706], [2.762, 2.762, 31.819775], [2.765178, 2.770925, 39.574649], [2.775988, 2.776332, 0.013045], [-0.004128, 0.019664, 27.949333], [0.0, 0.0, 35.699883], [0.013955, -0.015979, 43.451664], [2.777731, 2.788854, 27.950921], [2.762, 2.762, 35.699883], [2.749496, 2.746004, 43.45141], [2.76895, 5.43494, 25.972383], [2.784828, 5.408183, 33.759829], [2.779486, 5.405786, 41.523592], [5.532793, 2.670446, 26.004791], [5.501172, 2.646183, 33.759829], [5.507003, 2.643902, 41.523696], [2.787809, 0.042227, 22.053657], [2.743465, 0.129666, 29.885314], [2.739172, 0.115817, 37.639938], [2.774843, 0.077047, 45.42059], [0.026832, 2.884767, 29.875393], [0.022828, 2.877817, 37.639938], [-0.012168, 2.839046, 45.420735]]}}, "run_times": ["r²SCAN relaxation of a strained layer in the DFT code, 4 runs (20 atoms): 19 to 55 s each on 16 vCPUs (AMD EPYC).", "r²SCAN bands and permittivity of a strained layer in the DFT code, 2 runs (20 atoms): 45 to 101 s each on 16 vCPUs (AMD EPYC, Intel Xeon).", "r²SCAN, HSE06, dielectric-dependent hybrid and spin–orbit levels of a strained layer in the DFT code, 2 runs (20 atoms): 133 to 190 s each on 16 vCPUs (AMD EPYC, Intel Xeon).", "r²SCAN relaxation of the superlattice (120 atoms): 451 s on 16 vCPUs (Intel Xeon)."]}